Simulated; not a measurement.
{"formula": "TlBiTe2", "space_group": "R-3m", "property": "point defect", "of": {"defect": "N on Te's site"}, "method": {"name": "r²SCAN+rVV10 supercell at one k-point, searched from several starting structures in PBEsol, corrected for its size, and set against HSE06's band edges", "program": "VASP 6.6.1, with our DFT code for the band edges and the permittivity, and pydefect 0.10.1 for the correction", "known_error": "Twenty-four acceptors' levels were 0.26 eV from measured ones on average, and mostly too deep; formation energies were 0.5 eV off for Schottky and Frenkel pairs, nearly all in halides, and a like calculation of neutral oxygen vacancies was 0.8 eV off."}, "notes": ["Charges from +3 to −1 were calculated, in a supercell of 48 atoms whose images lie 12.2 Å apart. There, at one mean-value k-point, away from Γ, VASP relaxed 17 defect structures with PBEsol, and then, with r²SCAN+rVV10, the best at each charge that the defect held. A relaxation stops, often at its first step in the second functional, once it is predicted to gain under 4 meV more in the first or 8 meV in the second, and that gain is counted. One that runs out of steps may have up to 50 meV left. The size correction (after Kumagai and Oba) uses a static permittivity of 65 to 114 by axis.", "N₂ is taken as no richer than at 1000 K and 1 bar, and all else is at 0 K.", "Only the nearest neighbours are listed, so longer bonds may be left out.", "The remaining notes are on the crystal's structure and ground state.", "Without spin–orbit coupling, the gap in r²SCAN+rVV10 of a compound of Pb, Bi or Po can be far wider than the real one, as it is in PbTe and Bi₂Te₃.", "With spin–orbit coupling a gap in r²SCAN+rVV10 is usually too narrow, so it needn't be nearer the real one than the gap without."], "caution": "Some of these results are doubtful; see the notes after them.", "values": {"host_band_gap_eV": 0.67, "stable_charges": [0, -1], "transition_levels": [{"charges": "0/-1", "above_valence_band_eV": 0.0, "below_conduction_band_eV": 0.67, "kind": "shallow acceptor"}], "formation_energy_with_fermi_level_at_valence_band_top_eV": {"0": 3.25, "-1": 3.25}, "formation_energy_with_fermi_level_in_mid_gap_eV": 2.92, "growth_for_these_energies": {"favours_the_defect": "most", "chemical_potentials_from_elements_at_0_K_eV": {"N": -1.03, "Te": -0.56}, "in_equilibrium_with": ["elemental Bi", "N₂ gas at 1000 K and 1 bar", "solid Tl₉BiTe₆ from the Materials Project"]}}, "structure": {"cell": {"a": 4.522, "c": 23.504}, "sites": [["Tl", "3a", 0, 0, 0], ["Bi", "3b", 0, 0, 0.5], ["Te", "6c", 0, 0, 0.242]], "relaxed_in": "r²SCAN+rVV10", "starting_structure": "a calculated one from the Materials Project"}, "ground_state": {"method": "r²SCAN+rVV10", "program": "our DFT code", "energy_above_hull_meV_per_atom": 0, "magnetic_order": "none"}, "notes_on_the_results": {"notes": ["Aligned by the mean electrostatic potential, HSE06's valence-band top lies 0.10 eV below r²SCAN+rVV10's, and its conduction-band bottom 0.02 eV above r²SCAN+rVV10's, whose gap is 0.55 eV with the supercell's settings. Spin–orbit coupling is left out, and may narrow that gap by up to about 1 eV. Unless it is said below, a deep level stays put while those edges move, so its depth changes by that edge's shift.", "The level (0/−1) is shallow: no deeper state of its hole was found by a search that began in PBEsol, and a hydrogen-like model with a calculated band mass of 0.16 free-electron masses binds it by under 0.01 eV.", "At a charge of −1, it has 3 Bi at 2.32 Å and 1 Tl at 2.62 Å, where Te had 3 Bi at 3.15 Å and 3 Tl at 3.38 Å (of which 2 Tl are now 4.11 Å away), and lies 0.9 Å off the site, and one Tl atom has moved 1.4 Å towards the defect's site.", "With the Fermi level at the valence-band top, the formation energy is 4.64 eV at a charge of +3, 4.34 eV at +2 and 4.13 eV at +1. By these runs those charges are never stable, and in a larger cell the defect may not keep them."]}, "run_times": {"this_property": ["Our DFT code, r²SCAN single point, 2 runs (4 atoms): 7 s (64 k-points) and 10 s (256 k-points) on 4 vCPUs (AMD EPYC).", "Our DFT code, r²SCAN single point with band energies, 3 runs (4 atoms, 196 k-points): from 5 s (bands at 11 k-points) to 15 s (bands at 98 k-points) on 4 vCPUs (AMD EPYC), summing to 27 s.", "Our DFT code, HSE06 single point with band energies (4 atoms, 108 k-points, bands at 2 k-points): 33 s on 16 vCPUs (AMD EPYC).", "Our DFT code, r²SCAN single point with band energies (4 atoms, 196 k-points, bands at 4 k-points): 8 s on 4 vCPUs (Intel Xeon 6975P-C).", "Our DFT code, r²SCAN DFPT Γ-point phonons, permittivity and Born charges with their ground state (4 atoms, 256 k-points, further k-points of its own for the field's response): 3.3 min on 4 vCPUs (Intel Xeon Platinum 8175M).", "pydefect, finite-size charge corrections, 17 runs: 2 to 4 s each on 4 vCPUs, summing to 47 s.", "Its runs, timed or not, include those on the perfect crystal, and any on an element, but not those behind its hull of competing phases."]}}